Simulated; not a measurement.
{"formula": "Co3Rh4O12", "space_group": "Im-3", "property": "relaxed structure and formation energy", "method": {"name": "r²SCAN+U (U = 2.3 eV on Co)", "program": "dft", "known_error": "On oxides and halides with a U in our tests, it missed measured formation enthalpies by 0.03 eV per atom and volumes by 1% on average. Its competing phases and elements may have used any of our builds. Put on one zero, their energies agreed within 0.13 meV per atom in nine of ten, but about one magnetic run in fifty ended in another state."}, "notes": ["A learned potential took the relaxation's first steps, and DFT finished it. No distortion of lower symmetry was looked for, except any that an order of spins or orbitals brings, so the crystal may be unstable against one.", "The hull is built from a list of measured and predicted phases of these elements, in the same method. Most of those were relaxed by a learned potential and then loosely by DFT, which in a few left the potential's cell as it was.", "The energies of the metals with a U, and of O₂, F₂ and Cl₂, each have a shift that is fitted to measured formation enthalpies.", "The states at the Fermi level are averaged over about 0.1 eV.", "The formation energy is relative to Co's fitted energy, fcc Rh and O₂'s fitted energy.", "Our list of phases has no other structure of this formula, so none was compared.", "A non-collinear magnetic order, of which none was calculated, may be lower.", "The calculation leaves out spin–orbit coupling, which is strong on Rh, and can change or remove the moments, and with them the order and any gap.", "r²SCAN+U can choose the wrong magnetic order, or give one to a crystal that really has none."], "caution": "Some of these results are doubtful; see the notes after them.", "values": {"formation_energy_eV_per_atom": -1.026, "energy_above_hull_meV_per_atom": 123, "band_gap_eV": 0.0, "states_at_fermi_level_per_eV_per_atom": 0.25, "unenhanced_sommerfeld_coefficient_mJ_per_K2_per_mol_of_atoms": 0.59, "density_g_per_cm3": 6.55, "volume_Å3_per_atom": 10.41, "magnetic_order": "ferrimagnetic", "kind_of_order_is_decided_in_this_method": true, "net_moment_μB_per_formula_unit": 1.0, "dimensions_of_bonding": 3, "is_polar": false, "nearest_neighbours_Å": {"Co–O": 1.84, "Rh–O": 1.98}, "neighbours": {"Co": "4 O at 1.84 Å [CoO₄ square]", "Rh": "6 O at 1.98 Å [RhO₆ octahedron, angles 86 to 94°]", "O": "1 Co at 1.84 Å and 2 Rh at 1.98 Å"}, "shortest_distances_of_other_pairs_Å": {"Co–Rh": 3.18, "Co–Co": 3.67, "Rh–Rh": 3.67}, "lowest_mixture_of_other_formulas": [{"formula": "RhO2", "space_group": "P4_2/mnm", "share_of_atoms": 0.632, "formation_energy_eV_per_atom": -1.055, "structure_is_from": "the Materials Project"}, {"formula": "Co3O4", "space_group": "Fd-3m", "share_of_atoms": 0.368, "formation_energy_eV_per_atom": -1.309, "structure_is_from": "the Materials Project"}], "energy_above_that_mixture_meV_per_atom": 123}, "structure": {"cell": {"a": 7.34}, "sites": [["Co", "6b", 0, 0.5, 0.5], ["Rh", "8c", 0.25, 0.25, 0.25], ["O", "24g", 0, 0.1766, 0.3216]], "relaxed_in": "r²SCAN+U (U = 2.3 eV on Co)", "before_relaxation": {"source": "a calculated one from the Alexandria database", "space_group": "Im-3", "cell": {"a": 7.429}, "sites": [["Co", "6b", 0, 0.5, 0.5], ["Rh", "8c", 0.25, 0.25, 0.25], ["O", "24g", 0, 0.1754, 0.322]]}}, "notes_on_the_results": {"notes": ["Through its 4 O, Co shares corners with 8 Rh. Through its 6 O, Rh shares corners with 6 Co and 6 Rh (Rh–O–Rh 135°).", "In its magnetic order, a distortion strains the crystal by up to 0.3%, which is averaged out in the structure that is given.", "Occupations of the d shells' natural orbitals, out of 1 for each spin, with U = 2.3 eV on Co: Co, majority 0.99 × 3, 0.98, 0.60 and minority 0.98 × 2, 0.39, 0.20, 0.08.", "The electrons with a U may settle in several states, and this is the lowest that a search found in this cell.", "It has no gap, as the valence and conduction bands overlap, by at least 0.51 eV.", "The crystal comes out as a metal with its U, which suits insulators: a U favours moments, and an order of charges or orbitals that would open a gap can be missed."]}, "run_times": {"relaxation_and_ground_state": ["The learned potential PET-OMat, first guess at the structure, which DFT may not use (19 atoms): 16 s on 4 vCPUs (AMD EPYC).", "r²SCAN+U single point, 12 runs (19 atoms): from 7 s (6×6×6 k-mesh, light settings) to 14 s (6×6×6 k-mesh, spin-polarised, light settings) on 4 vCPUs (AMD EPYC), summing to 2.2 min.", "r²SCAN+U single point, 14 runs (spin-polarised): from 10 s (19 atoms, 5×5×5 k-mesh, light settings) to 61 s (38 atoms, 108 k-points, light settings) on 16 vCPUs, summing to 4.8 min.", "r²SCAN+U search for the lowest filling of the orbitals, 3 runs (19 atoms, spin-polarised, light settings): from 13 s (16 k-points) to 4.4 min (3×3×3 k-mesh) on 4 vCPUs (AMD EPYC), summing to 6.7 min.", "r²SCAN+U relaxation, 3 runs (19 atoms, 6×6×6 k-mesh, spin-polarised): from 12 s to 20 s (both of those: 4 steps) on 16 vCPUs (AMD EPYC), summing to 48 s.", "r²SCAN+U single point, 6 runs (19 atoms, 6×6×6 k-mesh, spin-polarised, light settings): 42 s to 5.3 min each on 16 vCPUs, summing to 16 min.", "r²SCAN+U single point with band energies, 4 runs (19 atoms, 500 k-points, spin-polarised): from 23 s (bands at 19 k-points) to 70 s (bands at 593 k-points) on 16 vCPUs, summing to 2.7 min.", "Together these used 7.2 vCPU-hours."]}}